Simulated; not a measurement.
{"formula": "C28H26CuN4O6", "space_group": "P-1", "property": "electric field gradients and quadrupole couplings", "method": {"name": "r²SCAN+rVV10", "program": "dft", "known_error": "In our tests on 74 crystals, none a known magnet or with a U, 83 quadrupole couplings lay typically 10% from the measured ones, but small ones can be far off, and in four salts with nearly degenerate d orbitals Fe's Mössbauer splittings were mostly 1.6 to 3 times too large."}, "notes": ["The gradients are for atoms at rest. Vzz is the tensor's principal value of largest size. A coupling is the size of eQVzz/h, for the isotope's tabulated quadrupole moment Q (Stone, IAEA, INDC(NDS)-0833, 2021). A site's number counts its element's sites in the structure's order.", "The gradients are those of the magnetic state, whose order, uneven filling of the orbitals or slight distortion can give a site a gradient or an asymmetry that the structure's symmetry forbids. Where it makes a site's atoms differ, the largest is given. An NQR line leaves out the hyperfine field of that order, which would split it.", "Our tests had no ²H, and no ¹⁴N in a molecule. Where water or a CH₃, NH₃ or NH₄ group turns, a measured coupling is an average, and can be far smaller.", "The remaining notes are on the crystal's structure and ground state.", "r²SCAN binds monovalent Cu in oxides too weakly against divalent Cu and the metal, by about 0.1 eV for each Cu atom in our test against measurement. So it makes Cu₂O unstable against CuO and Cu, though the real one is stable.", "Without a U, the gap in r²SCAN+rVV10 of a compound with moments on an open d shell can be several times too narrow.", "r²SCAN+rVV10 can choose the wrong magnetic order, or give one to a crystal that really has none."], "caution": "Some of these results are doubtful; see the notes after them.", "values": {"sites": {"N1": {"Vzz_1e21_V_per_m2": -4.8, "asymmetry": 0.13, "isotope": "14N", "quadrupole_coupling_size_MHz": 2.37, "highest_NQR_line_MHz": 1.86}, "N2": {"Vzz_1e21_V_per_m2": -6.45, "asymmetry": 0.5, "isotope": "14N", "quadrupole_coupling_size_MHz": 3.19, "highest_NQR_line_MHz": 2.79}, "H1": {"Vzz_1e21_V_per_m2": 2.73, "asymmetry": 0.1, "isotope": "2H", "quadrupole_coupling_size_MHz": 0.189, "highest_NQR_line_MHz": 0.147}, "H2": {"Vzz_1e21_V_per_m2": 2.76, "asymmetry": 0.04, "isotope": "2H", "quadrupole_coupling_size_MHz": 0.19, "highest_NQR_line_MHz": 0.145}, "H3": {"Vzz_1e21_V_per_m2": 2.75, "asymmetry": 0.03, "isotope": "2H", "quadrupole_coupling_size_MHz": 0.19, "highest_NQR_line_MHz": 0.144}, "H4": {"Vzz_1e21_V_per_m2": 2.98, "asymmetry": 0.22, "isotope": "2H", "quadrupole_coupling_size_MHz": 0.206, "highest_NQR_line_MHz": 0.166}, "H5": {"Vzz_1e21_V_per_m2": 2.74, "asymmetry": 0.04, "isotope": "2H", "quadrupole_coupling_size_MHz": 0.189, "highest_NQR_line_MHz": 0.144}, "H6": {"Vzz_1e21_V_per_m2": 2.86, "asymmetry": 0.02, "isotope": "2H", "quadrupole_coupling_size_MHz": 0.198, "highest_NQR_line_MHz": 0.149}, "H7": {"Vzz_1e21_V_per_m2": 2.69, "asymmetry": 0.06, "isotope": "2H", "quadrupole_coupling_size_MHz": 0.186, "highest_NQR_line_MHz": 0.142}, "H8": {"Vzz_1e21_V_per_m2": 2.81, "asymmetry": 0.07, "isotope": "2H", "quadrupole_coupling_size_MHz": 0.194, "highest_NQR_line_MHz": 0.149}, "H9": {"Vzz_1e21_V_per_m2": 2.94, "asymmetry": 0.07, "isotope": "2H", "quadrupole_coupling_size_MHz": 0.203, "highest_NQR_line_MHz": 0.156}, "H10": {"Vzz_1e21_V_per_m2": 2.91, "asymmetry": 0.07, "isotope": "2H", "quadrupole_coupling_size_MHz": 0.201, "highest_NQR_line_MHz": 0.154}, "H11": {"Vzz_1e21_V_per_m2": 2.92, "asymmetry": 0.06, "isotope": "2H", "quadrupole_coupling_size_MHz": 0.202, "highest_NQR_line_MHz": 0.154}, "H12": {"Vzz_1e21_V_per_m2": 2.78, "asymmetry": 0.08, "isotope": "2H", "quadrupole_coupling_size_MHz": 0.192, "highest_NQR_line_MHz": 0.148}, "H13": {"Vzz_1e21_V_per_m2": 2.91, "asymmetry": 0.05, "isotope": "2H", "quadrupole_coupling_size_MHz": 0.201, "highest_NQR_line_MHz": 0.153}, "Cu": {"Vzz_1e21_V_per_m2": -2.77, "asymmetry": 0.76, "Vzz_axis": "at 85° to its shortest bond (to O)", "isotope": "63Cu", "quadrupole_coupling_size_MHz": 14.7, "highest_NQR_line_MHz": 8.03}, "C1": {"Vzz_1e21_V_per_m2": 2.12, "asymmetry": 0.73}, "C2": {"Vzz_1e21_V_per_m2": 3.23, "asymmetry": 0.1}, "C3": {"Vzz_1e21_V_per_m2": 3.54, "asymmetry": 0.15}, "C4": {"Vzz_1e21_V_per_m2": 3.87, "asymmetry": 0.48}, "C5": {"Vzz_1e21_V_per_m2": 3.32, "asymmetry": 0.76}, "C6": {"Vzz_1e21_V_per_m2": 0.8, "asymmetry": 0.38}, "C7": {"Vzz_1e21_V_per_m2": 2.74, "asymmetry": 0.18}, "C8": {"Vzz_1e21_V_per_m2": 2.85, "asymmetry": 0.21}, "C9": {"Vzz_1e21_V_per_m2": 3.33, "asymmetry": 0.93}, "C10": {"Vzz_1e21_V_per_m2": 3.02, "asymmetry": 0.91}, "C11": {"Vzz_1e21_V_per_m2": 3.21, "asymmetry": 0.19}, "C12": {"Vzz_1e21_V_per_m2": -3.37, "asymmetry": 0.7}, "C13": {"Vzz_1e21_V_per_m2": 2.52, "asymmetry": 0.46}, "C14": {"Vzz_1e21_V_per_m2": 2.31, "asymmetry": 0.3}, "O1": {"Vzz_1e21_V_per_m2": 10.5, "asymmetry": 0.57, "isotope": "17O", "quadrupole_coupling_size_MHz": 6.53, "highest_NQR_line_MHz": 1.86}, "O2": {"Vzz_1e21_V_per_m2": -13.8, "asymmetry": 0.35, "isotope": "17O", "quadrupole_coupling_size_MHz": 8.51, "highest_NQR_line_MHz": 2.5}, "O3": {"Vzz_1e21_V_per_m2": -16.0, "asymmetry": 0.08, "isotope": "17O", "quadrupole_coupling_size_MHz": 9.92, "highest_NQR_line_MHz": 2.97}}}, "structure": {"cell": {"a": 7.737, "b": 8.908, "c": 9.396, "alpha": 72.68, "beta": 77.29, "gamma": 81.19}, "sites": [["N", "2i", 0.2425, 0.0656, 0.8923], ["N", "2i", 0.2402, 0.8094, 0.3025], ["H", "2i", 0.0134, 0.3485, 0.7066], ["H", "2i", 0.092, 0.1799, 0.3114], ["H", "2i", 0.0515, 0.5522, 0.847], ["H", "2i", 0.1933, 0.758, 0.2365], ["H", "2i", 0.2348, 0.6565, 0.745], ["H", "2i", 0.2596, 0.4943, 0.9098], ["H", "2i", 0.2596, 0.9556, 0.7236], ["H", "2i", 0.2521, 0.1872, 0.0453], ["H", "2i", 0.2897, 0.4729, 0.609], ["H", "2i", 0.3747, 0.3095, 0.2114], ["H", "2i", 0.471, 0.4585, 0.3594], ["H", "2i", 0.4436, 0.7335, 0.0702], ["H", "2i", 0.4359, 0.9802, 0.4014], ["Cu", "1a", 0, 0, 0], ["C", "2i", 0.0344, 0.2538, 0.5148], ["C", "2i", 0.0912, 0.3358, 0.5992], ["C", "2i", 0.1387, 0.2433, 0.3756], ["C", "2i", 0.1232, 0.7093, 0.9539], ["C", "2i", 0.1391, 0.8162, 0.4416], ["C", "2i", 0.1718, 0.5941, 0.859], ["C", "2i", 0.2487, 0.4076, 0.5435], ["C", "2i", 0.2953, 0.3161, 0.3204], ["C", "2i", 0.3302, 0.0221, 0.7682], ["C", "2i", 0.326, 0.153, 0.9461], ["C", "2i", 0.3503, 0.3991, 0.404], ["C", "2i", 0.4118, 0.8516, 0.2455], ["C", "2i", 0.5006, 0.0593, 0.6969], ["C", "2i", 0.4945, 0.197, 0.8815], ["O", "2i", 0.0316, 0.8373, 0.8966], ["O", "2i", 0.1729, 0.6795, 0.0774], ["O", "2i", 0.1914, 0.8718, 0.5272]], "relaxed_in": "r²SCAN+rVV10", "starting_structure": "a measured one from the Crystallography Open Database"}, "ground_state": {"method": "r²SCAN+rVV10", "program": "dft", "energy_above_hull_meV_per_atom": 180, "magnetic_order": "ferromagnetic", "kind_of_order_is_decided_in_this_method": false}, "notes_on_the_results": {"notes": ["By Löwdin's projections, Cu's d orbitals hold 9.33 electrons, and dxy + dx²−y² − (dxz + dyz)/2 − dz² is −0.54, with z along the axis of Vzz. These counts move charge from anions to cations, so they compare only between sites with like neighbours, and to about 0.03 electron. A positive imbalance makes Vzz more positive, but uneven p orbitals, which aren't counted, often outweigh it.", "Where the asymmetry is near 1, Vzz's sign and axis say little.", "The remaining notes are on the crystal's structure and ground state.", "Its volume ends 7% smaller than in the measured structure from which it began. The calculation leaves out thermal and zero-point expansion.", "The magnetic order is undecided, since the lowest states are too close to rank with confidence. The spins lie 7.7 Å or more apart and hardly couple, so they would be paramagnetic at all but the lowest temperatures."]}, "run_times": {"this_property": ["r²SCAN+rVV10 single point with electric field gradients (65 atoms, 72 k-points, spin-polarised): 91 s on 16 vCPUs (Intel Xeon).", "r²SCAN+rVV10 single point (65 atoms, 72 k-points, spin-polarised): 90 s on 16 vCPUs (AMD EPYC).", "Together these used 48 vCPU-minutes."]}}